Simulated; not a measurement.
{"formula": "Rb2Li3Cl5", "space_group": "Immm", "property": "refractive index and optical absorption", "method": {"name": "r²SCAN by independent particles, moved to HSE06's gap, without excitons, local fields, phonons or spin–orbit coupling", "program": "dft", "known_error": "In our tests on 54 crystals with direct gaps over 1.2 eV, it missed the refractive index measured below the gap by 3% on average, while Abbe numbers were about a quarter too high, and absorption near the edge was often only half the measured."}, "notes": ["The onsets rest on HSE06's gap, which is too narrow in such halides, and leave out excitons, which lower a real edge and so take back part of that error. In our tests on five, that gap lay from 1.5 eV under the measured edge of absorption to 0.3 above it.", "The remaining notes are on the crystal's structure and ground state.", "The gap of a halide in r²SCAN is typically 25 to 35% too narrow, by our tests."], "structure": {"cell": {"a": 4.311, "b": 5.152, "c": 22.344}, "sites": [["Rb", "4i", 0, 0, 0.3863], ["Li", "2a", 0, 0, 0], ["Li", "4i", 0, 0, 0.2166], ["Cl", "2d", 0.5, 0, 0.5], ["Cl", "4i", 0, 0, 0.1095], ["Cl", "4j", 0.5, 0, 0.2681]], "relaxed_in": "r²SCAN", "starting_structure": "a calculated one from the Open Quantum Materials Database"}, "values": {"refractive_index_at_long_wavelengths": 1.6, "electronic_permittivity": 2.55, "refractive_index_at_589_nm": 1.61, "refractive_index_at_589_nm_by_polarisation": {"along a": 1.61, "along b": 1.62, "along c": 1.61}, "birefringence_at_long_wavelengths": 0.005, "birefringence_at_589_nm": 0.005, "abbe_number": 51, "onset_of_direct_absorption_at_1_per_μm_eV": 6.28, "onset_above_band_gap_eV": 0.23, "onset_of_direct_absorption_at_10_per_μm_eV": 7.14, "direct_absorption_at_589_nm_per_μm": 0, "efficiency_of_an_ideal_solar_cell_0.5_μm_thick_by_direct_absorption_percent": 0.0}, "ground_state": {"method": "r²SCAN", "program": "dft", "energy_above_hull_meV_per_atom": 40, "magnetic_order": "none"}, "notes_on_the_results": {"notes": ["Every transition is moved up by 0.73 eV, which makes the least direct gap 6.09 eV, as in HSE06. The band gap in HSE06 is 6.05 eV, and without phonons nothing is absorbed between the two.", "The transition across r²SCAN's least direct gap, at Γ, is weak: its Kane energy 2|p|²/m is 0.95 eV, as a mean over polarisations (0.00 along a, 2.8 along b and 0.00 along c). The first transition at that point whose mean Kane energy is 1 eV or more lies 0.25 eV higher.", "Some polarisation reaches 1 per μm at 6.13 eV, and at 6.62 eV all of them do, a spread of 0.49 eV. By axis, it is first reached at 6.62 eV along a, 6.13 eV along b and 6.34 eV along c.", "Up to 13 eV, the mean ε₂, smoothed by 0.1 eV, has peaks of 3.6 at 9.8 eV and 4.3 at 11.6 eV."]}, "run_times": {"this_property": ["HSE06 single point with band energies (10 atoms, 25 k-points, bands at 6 k-points): 5 s on 16 vCPUs (AMD EPYC).", "r²SCAN single point with independent-particle optics (10 atoms, 80 k-points, 40-point k-mesh for the optics, 77 bands, k·p interpolation between the k-points): 54 s on 4 vCPUs (Intel Xeon).", "r²SCAN single point with independent-particle optics (10 atoms, 80 k-points, 1 k-point for the optics, 27 empty bands): 16 s on 4 vCPUs (Intel Xeon).", "Together these used 6.0 vCPU-minutes."]}}